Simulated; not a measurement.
{"formula": "Na2PaBr6", "space_group": "P4_2/mnm", "property": "vacancy", "of": {"defect": "Br vacancy", "site": ["Br", "4f", 0.2911, 0.2911, 0], "charge": 0}, "method": {"name": "r²SCAN+rVV10 supercell, relaxed in a fixed cell", "program": "dft", "known_error": "In 25 pure metals the vacancy's energy was 0.3 eV from the measured one on average and up to 1.1 eV off, and five vacancies other than O's in compounds with a gap were 0.2 to 1.1 eV too low; no alloy or metallic compound was checked, and of magnetic compounds only two oxides, whose O vacancies were 0.3 and 0.9 eV too high."}, "notes": ["It is in a ferromagnetic supercell of 72 atoms that repeats every 13.6 Å.", "In the compound the chemical potential of Br is at most its element's, and wherever it is lower, the vacancy costs less by as much.", "Only the neutral defect was calculated, though in a crystal with a gap a charged one may cost less.", "An element's sites are numbered in the order in which the structure lists them.", "The values leave out spin–orbit coupling.", "The remaining notes are on the crystal's structure and ground state.", "Few compounds of Pa have been made, so a missing competing phase is likelier than usual.", "A partly filled 5f shell has several states in r²SCAN, and a calculation can end in one that is up to 0.1 eV per atom above the lowest, with another gap and another ranking of the magnetic orders.", "r²SCAN puts the filled 5f levels of protactinium too high and the empty ones too low, so the real gap may be much wider than r²SCAN's, as it was by 1.5 to 2 eV in our tests of three dioxides.", "With spin–orbit coupling a gap in r²SCAN+rVV10 is usually too narrow, so it needn't be nearer the real one than the gap without.", "r²SCAN+rVV10 can choose the wrong magnetic order, or give one to a crystal that really has none."], "caution": "Some of these results are doubtful; see the notes after them.", "structure": {"cell": {"a": 6.814, "c": 12.814}, "sites": [["Na", "4e", 0, 0, 0.334], ["Pa", "2a", 0, 0, 0], ["Br", "4f", 0.2911, 0.2911, 0], ["Br", "8j", 0.3015, 0.3015, 0.3398]], "relaxed_in": "r²SCAN+rVV10", "starting_structure": "a calculated one from the Open Quantum Materials Database"}, "values": {"formation_energy_with_its_atom_put_in_its_element_eV": 3.35, "the_same_with_no_atom_moved_eV": 3.61, "element_as": "solid Br₂ (space group Cmce)", "change_of_net_moment_muB": 1.0}, "ground_state": {"method": "r²SCAN+rVV10", "program": "dft", "energy_above_hull_meV_per_atom": 12, "magnetic_order": "ferromagnetic", "kind_of_order_is_decided_in_this_method": false}, "notes_on_the_results": {"notes": ["Of the sites that DFT relaxed, the cheapest is Br1.", "Relaxing moves the nearest atoms: 1 Pa by 0.23 Å outwards; 2 Na by 0.20 Å outwards.", "The crystal's gap in r²SCAN+rVV10 is 1.26 eV, and the vacancy leaves 2.0 electrons in levels about 0.2 eV under the conduction band. In so small a cell, the vacancy's energy can lie 0.5 eV from a lone one's.", "A learned potential (PET-OMat) gave DFT its first guesses. It finds the crystal itself ready to distort, which may be its own error, so it didn't look for other minima, and one may be lower. From the undistorted crystal, DFT reached the same energy. Also relaxed: Br2, 0.02 eV higher (its largest move is Pa's 0.44 Å and its highest filled level lies about 1.1 eV above the valence band).", "The supercell may have ended in another state of the 5f electrons than the perfect crystal, which would shift this energy.", "The remaining notes are on the crystal's structure and ground state.", "The crystal lies 12 meV per atom above another structure of this formula, one built by analogy with a form of Li₂UBr₆, in space group P-31c.", "The ground state's moments on protactinium are the spins alone, without the orbital moments that spin–orbit coupling brings. The real moments on protactinium, and their order, may be quite different, or they may vanish.", "The magnetic order is undecided, since the lowest states are too close to rank with confidence."]}, "run_times": {"this_property": ["The learned potential PET-OMat, relaxations of a supercell with a vacancy (71 atoms, 2 defect positions): 73 s on 16 vCPUs (Intel Xeon).", "r²SCAN+rVV10 relaxation in a fixed cell, 5 runs (4 k-points, spin-polarised): from 2.0 min (72 atoms, 5 steps) to 4.8 min (71 atoms, 5 steps) on 16 vCPUs (Intel Xeon), summing to 17 min.", "r²SCAN+rVV10 single point, 8 runs (71 atoms, spin-polarised): from 62 s to 1.9 min (both of those: 4 k-points) on 16 vCPUs (Intel Xeon), summing to 12 min.", "r²SCAN+rVV10 single point, 2 runs (18 atoms, spin-polarised): 32 s (16 k-points) and 39 s (32 k-points) on 4 vCPUs (Intel Xeon).", "Together these used 8.0 vCPU-hours.", "Its runs, timed or not, include those on the perfect crystal, but not any shared ones behind its element's energy."]}}